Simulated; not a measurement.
{"subject": "Diffusion of one Al adatom on Au(111) under 3% of biaxial tension", "series": ["Adatoms on Au(111) under 3% of biaxial tension, in which the adatom changes", "Al adatoms on Au(111), under strain, in which the biaxial strain changes"], "substrate": "The cell has Au₆₄ and one adatom, in 11.95 × 11.95 Å at 60°, and is 22.6 Å high. It was cut from the fcc crystal (a = 4.101 Å in r²SCAN+rVV10), with close-packed rows along x, and its lowest 32 atoms are held. The clean slab was relaxed in each semilocal method, also from one random shake, which found nothing lower by over 0.02 eV. No other reconstruction was tried, whatever the real face does.", "method": {"r²SCAN+rVV10": "Plane-wave PAW in the DFT code, with a cutoff of 450 eV (the middle of a smooth one), 3 × 3 k-points centred on Γ, Gaussian smearing of 0.15 eV extrapolated to zero, and a dipole correction. Sites and saddles were run without spin, unless a test of each found a lower magnetic state. Each site and saddle is converged to 0.03 eV/Å on DFT's own forces, and each saddle's DFT curvature along its path is negative or nearly zero, unless a doubt says otherwise. Forces had an SCF tolerance of 1e-6 eV an atom, which is looser than the default. Each energy had the default, and the program's search for lower electronic states.", "PBEsol": "Converged in the same way at its own lattice constant (-0.4%), with a cutoff of 420 eV. r²SCAN+rVV10's points didn't give its barriers, so it had a search of its own, from those paths.", "RPBE": "Converged in the same way at its own lattice constant (+2.4%), with a cutoff of 420 eV. r²SCAN+rVV10's points didn't give its barriers, so it had a search of its own, from those paths.", "search": "The learned potential PET-MAD-S v1.6.0, corrected to this case's 28 r²SCAN+rVV10 points, proposed the structures. From 6 unlike places it found 2 sites and traced 1 path between sites, and 4 exchanges with one surface atom, of which DFT followed the lowest if it came within about 0.6 eV of the hops. Every energy here is DFT's, but which sites a saddle joins, and the stability of each point in other directions, rest on that corrected potential.", "left_out": "The energies have no zero-point or thermal part, and no spin–orbit coupling. The cell is neutral, and the surface has no defects but those named."}, "known_errors": ["No measurement on a strained, capped, alloyed or partly covered metal was compared. Against 87 measured barriers on flat faces, mostly of metals, r²SCAN+rVV10's median error is 26% (0.08 eV), more often too high than too low, which misses our mark of 20%. Between cases that share an adatom or a substrate and differ by over 0.1 eV, it has the right order in 169 of 186 pairs, with a mean error of 47% of the mean difference. The measurements have errors too, and those of different laboratories sometimes differ severalfold. On the 67 that all three have, the median errors are 25% in r²SCAN+rVV10, 26% in PBEsol and 19% in RPBE.", "Against 26 measured adsorption energies of metal atoms, nearly all on metals, r²SCAN+rVV10's median error is 26% (0.53 eV; always guessing the measured median gives 15%), and it binds too strongly in 21. That misses our mark of 10%.", "A harder search from other starts, begun on another potential, was made for 24 random cases of this sort. It changed none of 31 barriers by over 0.03 eV, and 2 more had a value in only one of the searches. Rearranged structures are only met by chance, and it met one over 0.1 eV below the usual search's lowest in 1 of those cases. In one its lowest site was 1.6 eV (20%) higher.", "In 15 random cases on flat metals, two more layers with a finer k-mesh and more vacuum changed barriers by a mean of 0.01 eV (2% of their mean size) and at most 0.03 eV, and adsorption energies by a mean of 0.04 eV (1% or less of their mean size) and at most 0.14 eV. In 1 case the larger cell gave no barrier. In one more the two cells' lowest sites were unlike structures, 2.8 eV apart.", "In 11 random cases on flat metals, a wider cell changed barriers by a mean of 0.01 eV (3% of their mean size) and at most 0.07 eV, and adsorption energies by a mean of 0.04 eV (1% of their mean size) and at most 0.11 eV. In one more the two cells' lowest sites were unlike structures, 1.1 eV apart."], "meanings": "An adsorption energy is from the clean slab and the free atom, and is negative where the atom binds. A barrier for hopping is the highest saddle on the lowest route that was found from the adatom's lowest site to a copy of it, less that site's energy. A structure counts as rearranged, and not as a site, if an atom of the slab has left its place, or if the adatom lies over 2 Å below where it would touch the slab from above (by covalent radii). In an exchange the adatom takes a surface atom's place, and that atom becomes the adatom. Its barrier also counts from the lowest site.", "doubts": ["Some of these results are doubtful; see the notes after them."], "energies_eV": {"barrier for hopping, in the easiest direction": {"r²SCAN+rVV10": 0.139, "PBEsol": 0.121, "RPBE": 0.142}, "barrier for exchange with a surface atom": {"r²SCAN+rVV10": 0.077, "PBEsol": 0.14, "RPBE": 0.008}, "adsorption energy": {"r²SCAN+rVV10": -3.909, "PBEsol": -3.993, "RPBE": -3.316}, "adsorption energy in the rearranged structure": {"r²SCAN+rVV10": -4.193}}, "agreement_between_methods": ["The barrier for hopping spans 0.021 eV among these 3 methods, or 16% of their mean size.", "The adsorption energy spans 0.677 eV among these 3 methods, or 18% of their mean size.", "Of the easiest hop and exchange, exchange is lower in r²SCAN+rVV10 and RPBE, while the two lie within 0.02 eV in PBEsol.", "They agree on the sign of each energy that more than one of them gives."], "rates_per_second": {"about": "At 25, 100, 250 and 400 °C, for crossing one copy of that saddle from the site that its barrier counts from, by transition-state theory with no tunnelling or recrossing. Every method takes r²SCAN+rVV10's prefactors, which treat the adatom alone, on a held slab, as a quantum harmonic oscillator. The prefactors haven't been checked against measurements, and an error of 0.1 eV in a barrier changes a rate 49-fold at 25 °C and 5.6-fold at 400 °C.", "hopping, in the easiest direction": {"prefactor": "5.8e12, 5.8e12, 5.8e12, 5.7e12 (from vibrations of 6.4, 7.9 and 7.9 THz at the site, and 7.2 and 9.6 THz across the saddle)", "note": "The barrier is under 3 kT from 250 °C in PBEsol, and from 400 °C in r²SCAN+rVV10 and RPBE. The motion is then no longer by separate hops, and the rate is only a scale.", "r²SCAN+rVV10": "2.6e10, 7.7e10, 2.6e11, 5.2e11", "PBEsol": "5.3e10, 1.3e11, 3.9e11, 7.1e11", "RPBE": "2.3e10, 7.0e10, 2.5e11, 5.0e11", "fastest_over_slowest": "2.3, 1.9, 1.6, 1.4"}, "exchange with a surface atom": {"prefactor": "5.8e12, 5.8e12, 5.8e12, 5.7e12 (assumed to be that for hopping in the easiest direction, so these rates may be tenfold off or more)", "note": "The barrier is under 3 kT from 25 °C in r²SCAN+rVV10 and RPBE, and from 400 °C in PBEsol. The motion is then no longer by separate hops, and the rate is only a scale.", "r²SCAN+rVV10": "2.9e11, 5.3e11, 1.0e12, 1.5e12", "PBEsol": "2.5e10, 7.4e10, 2.6e11, 5.1e11", "RPBE": "4.3e12, 4.5e12, 4.8e12, 5.0e12", "fastest_over_slowest": "1.7e2, 61, 19, 9.7"}}, "routes_in_r²SCAN+rVV10": {"barrier for hopping, in the easiest direction": "Routes of this height span the whole plane. On the corrected potential one of them has 2 moves, of 1.7 and 1.7 Å, and advances by (-1.5, -2.6) Å.", "barrier for exchange with a surface atom": "On the corrected potential the Au atom that is pushed out ends 2.9 Å from where the adatom was."}, "sites_and_saddles_in_r²SCAN+rVV10": {"lowest site": {"place": "an fcc hollow (above no atom of the second layer)", "nearest_neighbours_A": "3 Au at 2.41", "height_over_the_clean_slab's_outermost_atom_A": 1.29, "most_displaced_atom_of_the_slab": "Au, by 0.42 Å", "adatom's_Bader_charge_e": 1.63, "adatom's_Hirshfeld_moment_muB": 0.0, "change_in_the_work_function_eV": -0.2, "atoms_around_the_adatom_A": "Al 0.00 0.00 0.00; Au 0.00 2.12 -1.14; Au 1.83 -1.06 -1.14; Au -1.83 -1.06 -1.15; Au 2.95 1.70 -1.28; Au -2.95 1.70 -1.28; Au 0.00 -3.41 -1.28; Au 1.44 0.83 -3.50; Au -1.44 0.83 -3.50; Au 0.00 -1.67 -3.50"}, "saddle of the hop": {"energy_over_the_lowest_site_eV": 0.139, "place": "a bridge", "nearest_neighbours_A": "2 Au at 2.38, 1 Au at 2.68, 1 Au at 2.73", "height_over_the_clean_slab's_outermost_atom_A": 1.44, "most_displaced_atom_of_the_slab": "Au, by 0.45 Å", "adatom's_Bader_charge_e": 1.5, "adatom's_Hirshfeld_moment_muB": 0.0, "change_in_the_work_function_eV": -0.25, "adatom's_rough_share_of_the_motion_along_the_path": 0.52, "atoms_around_the_adatom_A": "Al 0.00 0.00 0.00; Au -0.93 1.70 -1.37; Au 1.01 -1.66 -1.37; Au -2.03 -1.17 -1.31; Au 2.08 1.20 -1.30; Au 0.75 0.43 -3.68"}, "saddle of the exchange": {"energy_over_the_lowest_site_eV": 0.077, "nearest_neighbours_A": "1 Au at 2.33, 1 Au at 2.40, 1 Au at 2.41", "height_over_the_clean_slab's_outermost_atom_A": 0.93, "most_displaced_atom_of_the_slab": "Au, by 1.37 Å, with its neighbours 1 Al at 2.33, 1 Au at 2.64, 1 Au at 2.67, 1 Au at 2.90, 1 Au at 2.93 Å", "adatom's_Bader_charge_e": 1.86, "adatom's_Hirshfeld_moment_muB": 0.0, "change_in_the_work_function_eV": -0.07, "adatom's_rough_share_of_the_motion_along_the_path": 0.35, "atoms_around_the_adatom_A": "Al 0.00 0.00 0.00; Au -2.08 -1.05 -0.07; Au 2.07 -0.85 -0.87; Au 0.35 2.23 -0.87; Au 0.07 -2.86 -0.81; Au -2.49 1.74 -0.84; Au 0.32 -1.41 -3.19; Au -1.10 1.05 -3.17; Au 1.82 1.08 -3.16; Au 3.34 1.99 -0.97"}, "end of the exchange": {"nearest_neighbours_A": "1 Au at 2.37, 2 Au at 2.54, 2 Au at 2.60", "height_over_the_clean_slab's_outermost_atom_A": -0.11, "most_displaced_atom_of_the_slab": "Au, by 1.81 Å, with its neighbours 1 Al at 2.37, 1 Au at 2.70, 1 Au at 2.71 Å", "place": "in the place of the atom that it pushed out", "adatom's_Bader_charge_e": 2.05, "adatom's_Hirshfeld_moment_muB": 0.0, "change_in_the_work_function_eV": -0.08, "atoms_around_the_adatom_A": "Al 0.00 0.00 0.00; Au -1.58 -0.91 1.51; Au 2.51 -0.36 0.14; Au 0.94 2.36 0.15; Au 0.86 -1.19 -2.15; Au -0.61 1.34 -2.15; Au 0.86 -2.83 0.14; Au -2.03 2.17 0.14; Au -2.07 -1.19 -2.05; Au 2.41 1.40 -2.17; Au -3.83 -0.26 0.16; Au -2.14 -3.19 0.16"}, "other site 1": {"energy_over_the_lowest_site_eV": 0.008, "place": "an hcp hollow (above an atom of the second layer)", "nearest_neighbours_A": "3 Au at 2.41", "height_over_the_clean_slab's_outermost_atom_A": 1.27, "most_displaced_atom_of_the_slab": "Au, by 0.42 Å", "adatom's_Bader_charge_e": 1.6, "adatom's_Hirshfeld_moment_muB": 0.0, "change_in_the_work_function_eV": -0.2, "atoms_around_the_adatom_A": "Al 0.00 0.00 0.00; Au -1.84 1.06 -1.15; Au 0.00 -2.12 -1.15; Au 1.84 1.06 -1.15; Au 0.00 0.00 -3.40; Au -2.99 -1.73 -1.26; Au 0.00 3.45 -1.26; Au 2.99 -1.73 -1.26"}}, "in_the_other_searches": {"PBEsol": {"lowest site": {"place": "an hcp hollow (above an atom of the second layer)", "nearest_neighbours_A": "3 Au at 2.42", "size_of_the_adatom's_moment_muB": 0.0}, "saddle of the easiest hop": {"place": "a bridge", "nearest_neighbours_A": "2 Au at 2.38, 1 Au at 2.71, 1 Au at 2.78", "size_of_the_adatom's_moment_muB": 0.0}}, "RPBE": {"lowest site": {"place": "an hcp hollow (above an atom of the second layer)", "nearest_neighbours_A": "3 Au at 2.44", "size_of_the_adatom's_moment_muB": 0.0}, "saddle of the easiest hop": {"place": "a bridge", "nearest_neighbours_A": "2 Au at 2.42, 2 Au at 2.69", "size_of_the_adatom's_moment_muB": 0.0}}}, "clean_surface": {"work_function_eV": {"r²SCAN+rVV10": 5.1, "PBEsol": 5.15, "RPBE": 4.85}, "top_layer's_d_band_centre_from_the_Fermi_level_eV": {"r²SCAN+rVV10": {"Au": -3.59}}}, "free_atom": {"moment_muB": {"r²SCAN+rVV10": 1.0, "PBEsol": 1.0, "RPBE": 1.0}}, "notes_on_the_results": {"doubts": ["The search in RPBE ended with a site or path that DFT hadn't converged and that might change a barrier.", "The search met a structure in which the atom has gone beneath the surface, or displaced or reacted with its atoms, and which is 0.28 eV lower in r²SCAN+rVV10, 0.36 eV lower in PBEsol and 0.53 eV lower in RPBE. So any barriers are those of a metastable adatom. In r²SCAN+rVV10 that structure is the exchange's end."]}, "run_times": ["r²SCAN+rVV10 relaxation of a bulk metal in the DFT code (1 atoms): 8 s on 8 vCPUs (AMD EPYC).", "r²SCAN+rVV10 relaxation of a clean slab (64 atoms): 360 s on 16 vCPUs (AMD EPYC).", "search for sites and paths on the learned potential PET-MAD-S v1.6.0 (65 atoms): 144 s on 8 vCPUs (Intel Xeon).", "r²SCAN+rVV10 single points that steer the search in the DFT code, 3 runs (65 atoms): 14 to 18 s each on one H100.", "search for sites and paths on the learned potential PET-MAD-S v1.6.0, corrected to the DFT points so far, 13 runs (65 atoms): 104 to 343 s each on 8 vCPUs (AMD EPYC, Intel Xeon).", "r²SCAN+rVV10 points that settle a minimum, and its search for lower states, in the DFT code, 4 runs (65 atoms): 30 to 51 s each on one H100.", "r²SCAN+rVV10 points that settle a saddle, and its search for lower states, in the DFT code, 4 runs (65 atoms): 43 to 52 s each on one H100.", "r²SCAN+rVV10 single point of a clean slab, with the search for lower states, in the DFT code (64 atoms): 600 s on 16 vCPUs (Intel Xeon 6975P-C).", "r²SCAN+rVV10 states of a free atom in the DFT code (1 atoms): 222 s on 8 vCPUs (AMD EPYC).", "r²SCAN+rVV10 single points for the adatom's vibrations in the DFT code, 2 runs (65 atoms): 23 s each on one H100.", "PBEsol relaxation of a bulk metal in the DFT code (1 atoms): 7 s on 8 vCPUs (AMD EPYC).", "PBEsol relaxation of a clean slab, 2 runs (64 atoms): 19 to 255 s each on 16 vCPUs (AMD EPYC).", "PBEsol single point of a clean slab, with the search for lower states, in the DFT code (64 atoms): 622 s on 16 vCPUs (Intel Xeon).", "PBEsol states of a free atom in the DFT code (1 atoms): 65 s on 8 vCPUs (AMD EPYC).", "PBEsol points that settle a saddle, and its search for lower states, in the DFT code, 2 runs (65 atoms): 32 s each on one H100.", "PBEsol points that settle a minimum, and its search for lower states, in the DFT code, 3 runs (65 atoms): 29 to 32 s each on one H100.", "PBEsol single points that steer the search in the DFT code, 2 runs (65 atoms): 13 to 17 s each on one H100.", "RPBE relaxation of a bulk metal in the DFT code (1 atoms): 7 s on 8 vCPUs (AMD EPYC).", "RPBE relaxation of a clean slab, 2 runs (64 atoms): 25 to 444 s each on 16 vCPUs (AMD EPYC, Intel Xeon).", "RPBE single point of a clean slab, with the search for lower states, in the DFT code (64 atoms): 649 s on 16 vCPUs (Intel Xeon).", "RPBE states of a free atom in the DFT code (1 atoms): 41 s on 8 vCPUs (AMD EPYC).", "RPBE points that settle a saddle, and its search for lower states, in the DFT code, 6 runs (65 atoms): 28 to 72 s each on one H100.", "RPBE points that settle a minimum, and its search for lower states, in the DFT code, 4 runs (65 atoms): 35 to 38 s each on one H100.", "RPBE single points that steer the search in the DFT code, 3 runs (65 atoms): 9 to 13 s each on one H100."]}